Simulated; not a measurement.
{"material": "amorphous SiO₂/largely crystalline HfO₂ with an oxide layer of 75% Ga and 25% Pr", "family": "dipole layers between amorphous silica and largely crystalline hafnia", "design": {"dopant": "Ga", "codopant": "Pr", "share": 25}, "added_cations_1e14_per_cm2": {"Ga": 5.44, "Pr": 1.81}, "method": "Learned potentials made this structure. NEP89 quenched the two films, and PET-MAD relaxed them, and then, with every mass set to 25 u, melted the middle of the stack at 5000 K, held it at 3200 K for 4.5 ps, cooled it to 1400 K in 9 ps and then to 100 K, and relaxed it. r²SCAN in our DFT code at 500 eV (PAW, Γ point, dipole correction) then relaxed it for up to 12 steps, towards 0.12 eV/Å. Atoms tagged 0 stayed where the potentials put them, and those tagged 2 moved as one body. The undoped stacks' and crystalline oxides' values were calculated beforehand in our DFT code, with the same PAW files. A threshold shift is the vacuum step of a blank, which is the same stack with a layer of HfO₂, less this stack's. The learned potential is poor for open 4f shells, so it melted La in place of Pr, and only the DFT relaxation tells the two apart. There Pr is trivalent, with its 4f electrons held in the core, so their levels are left out of the gap.", "check_against_measurements": "This method missed its check: for six elements, differences between mean shifts were 0.32 V off, where 0.25 was allowed and predicting no change gives 0.44. That supports a large change's direction, and not its size. The other quantities are unchecked. No measured shift was compared for Ga. No measured shift was compared for Pr.", "limits": "There is no silicon channel, gate metal or fixed charge, and the layer was put at the interface by hand. The potentials have no explicit long-range electrostatics. PET-MAD's energies favour large dipoles more than r²SCAN's do, so it probably exaggerates differences between layers. The slab's free faces can set its gap. The melt's height is fixed by an assumed volume for each oxide, which the added thickness mostly repeats.", "note": "This is one small glass. Its step scatters from glass to glass by 0.6 to 1.2 V, depending on the layer, so only the mean of many is a prediction. A state's shares are as our DFT code divides it among the atoms, and another division would give other shares.", "caution": "Some of these results are doubtful; see the notes after them.", "zero_of_the_shifts": "The blank only adds HfO₂ to HfO₂, which should shift nothing, yet its vacuum step lies 0.26 ± 0.05 V from that of the stack with no layer, for an unknown cause. So the zero of these shifts is unsure by about that much, and those from the blank were mostly more negative than the measured ones. This layer's mean shift is negative from the blank and positive from the stack with no layer, so the calculation doesn't show which way it moves a threshold.", "threshold_shift_of_all_cells_V": {"mean": -0.034, "standard_error": 0.068, "cells": 127, "mean_from_the_stack_with_no_layer": 0.227}, "r2SCAN": {"vacuum_step_hafnia_less_silica_eV": -2.948, "slab_gap_eV": 2.402, "highest_filled_state_shares": {"O": 0.95, "Si": 0.03, "Hf": 0.0, "Pr": 0.01, "Ga": 0.01}, "lowest_empty_state_shares": {"O": 0.4, "Si": 0.0, "Hf": 0.52, "Pr": 0.0, "Ga": 0.07}, "threshold_shift_V": 1.36, "largest_force_left_eV_per_angstrom": 0.102, "dopants": {"Ga": {"effective_coordination_number": 4.49, "oxygen_bond_angstrom": 1.911, "share_of_its_oxygens_on_Si": 0.16, "share_of_its_oxygens_on_Hf": 0.8}, "Pr": {"effective_coordination_number": 5.04, "oxygen_bond_angstrom": 2.354, "share_of_its_oxygens_on_Si": 0.45, "share_of_its_oxygens_on_Hf": 0.55}}, "Si_O_Si_bridges": 43, "oxygens_on_one_Si": 10, "O_O_bonds": 0}, "structure_from_the_learned_potentials": {"cell_angstrom": [10.5, 10.5, 29.0], "elements": "O Si O O Si O O O O O O O Si Si O O Si Si O O Si O O O O O O Si Si O Si Si O Si Si Si O Si O O O Si Si O O O O O Si Si O O Si Si O O O O O O Si O O O O Si O O O O Si O O O O Hf O O Hf O O O O O O O Hf O O O O O O Hf O O O O Hf O O O Hf Hf O O Hf Hf O O O O O O O O Hf O Hf O Hf Hf O Hf O Hf O Hf O Hf Hf O Hf O O Hf O Hf Hf O O Hf O Hf Pr O Ga Pr Ga O Ga Ga O O O Ga O O O O Ga O O O", "tags": "11101010001001110000010010011111101100010101111100010010000101001011001012222211221111222121212211221211112221111112122212222121211121212221121111111111111111111111", "positions_angstrom": [[2.343, 5.027, 10.286], [1.296, 7.418, 11.952], [0.255, 1.257, 10.32], [10.174, 3.996, 5.414], [7.954, 4.637, 13.717], [6.128, 1.006, 5.892], [5.64, 1.333, 10.382], [4.032, 7.667, 8.515], [0.287, 7.834, 7.73], [8.171, 8.088, 8.079], [7.754, 3.22, 14.715], [9.475, 1.37, 5.805], [5.433, 10.312, 6.786], [3.401, 3.903, 9.776], [9.687, 9.193, 10.016], [6.741, 9.567, 11.001], [9.619, 8.668, 8.48], [2.504, 10.096, 7.048], [2.319, 4.42, 5.792], [2.261, 8.677, 6.246], [0.765, 8.012, 6.185], [6.998, 7.037, 10.169], [1.303, 0.606, 6.675], [10.314, 9.224, 5.575], [8.37, 7.991, 12.265], [5.412, 8.695, 6.469], [7.575, 3.194, 5.716], [0.9, 4.698, 10.948], [5.383, 10.436, 11.214], [4.715, 3.957, 10.805], [6.949, 8.021, 11.475], [9.401, 0.338, 10.39], [10.251, 4.145, 9.963], [4.936, 7.294, 7.211], [5.256, 4.185, 12.394], [1.526, 1.948, 11.116], [6.409, 2.52, 8.018], [6.594, 1.3, 9.08], [6.242, 6.45, 7.658], [2.638, 2.46, 9.988], [8.523, 5.543, 8.638], [9.342, 9.193, 12.747], [10.264, 0.127, 6.459], [8.147, 1.092, 9.624], [0.046, 1.561, 15.576], [2.722, 1.305, 14.99], [5.112, 2.938, 13.476], [5.76, 7.655, 12.45], [9.132, 2.937, 6.122], [0.816, 5.0, 6.046], [6.099, 10.469, 8.269], [2.296, 7.904, 10.723], [6.217, 2.586, 6.393], [9.75, 4.507, 8.512], [0.391, 6.165, 11.417], [9.269, 3.171, 7.727], [0.504, 5.069, 7.644], [4.152, 6.164, 6.335], [0.719, 6.55, 5.482], [4.234, 9.538, 10.513], [3.755, 4.588, 6.565], [4.412, 5.371, 13.029], [2.544, 9.824, 8.64], [3.454, 4.271, 8.129], [0.404, 8.678, 12.458], [7.463, 6.754, 8.651], [2.106, 0.935, 12.198], [9.11, 0.114, 11.976], [3.888, 0.28, 6.645], [4.923, 3.544, 6.067], [3.252, 8.677, 9.603], [9.679, 10.195, 7.922], [1.164, 4.129, 19.751], [2.67, 2.488, 21.566], [10.444, 2.48, 21.761], [4.074, 7.73, 22.056], [2.702, 0.731, 23.517], [7.954, 0.732, 23.517], [0.594, 5.643, 14.737], [5.809, 2.784, 18.826], [10.438, 5.976, 21.765], [7.948, 4.231, 23.532], [3.795, 7.711, 19.963], [1.372, 7.805, 19.435], [3.286, 2.433, 17.676], [8.703, 6.118, 17.804], [9.321, 4.227, 22.056], [2.698, 4.228, 23.527], [0.264, 0.725, 23.576], [0.681, 2.308, 18.024], [2.662, 5.974, 21.569], [8.75, 4.24, 19.831], [7.912, 5.974, 21.571], [7.666, 2.357, 19.393], [7.921, 2.49, 21.571], [10.445, 9.475, 21.757], [6.242, 5.646, 18.694], [10.167, 4.229, 16.22], [1.412, 2.479, 23.148], [7.951, 7.728, 23.522], [9.279, 9.532, 17.955], [5.51, 7.734, 23.586], [6.996, 5.81, 16.577], [7.973, 9.481, 19.473], [8.547, 2.736, 17.648], [6.701, 0.465, 18.949], [4.074, 4.231, 22.056], [6.663, 2.482, 23.153], [5.191, 9.479, 21.764], [3.824, 0.821, 19.858], [1.251, 9.617, 17.648], [5.667, 4.279, 16.465], [9.15, 7.658, 19.884], [3.729, 4.182, 19.87], [4.19, 9.48, 18.001], [0.26, 7.728, 23.581], [1.796, 2.603, 16.042], [5.514, 0.731, 23.579], [9.326, 7.726, 22.053], [5.507, 4.231, 23.585], [5.001, 7.576, 18.307], [4.08, 0.733, 22.052], [2.699, 7.727, 23.523], [6.658, 5.98, 23.156], [5.195, 2.483, 21.763], [4.956, 1.02, 17.98], [5.188, 5.982, 21.77], [2.331, 5.898, 19.479], [2.669, 9.478, 21.568], [10.146, 4.225, 18.284], [10.465, 7.715, 17.935], [9.345, 9.478, 14.314], [1.411, 9.475, 23.148], [9.103, 0.836, 19.857], [7.921, 9.478, 21.569], [2.299, 2.423, 19.508], [0.257, 4.226, 23.582], [9.331, 0.727, 22.051], [6.661, 9.479, 23.15], [0.33, 7.294, 15.957], [1.8, 6.748, 13.4], [1.407, 5.975, 23.152], [5.645, 1.42, 16.216], [2.582, 9.497, 19.388], [0.931, 9.687, 15.042], [5.023, 0.226, 12.742], [4.873, 4.337, 18.304], [4.362, 7.306, 14.031], [5.82, 2.854, 15.134], [6.663, 8.015, 19.3], [9.148, 2.685, 15.827], [3.367, 0.435, 13.428], [1.095, 3.373, 11.891], [0.824, 5.841, 18.076], [2.956, 9.242, 14.082], [7.836, 6.214, 19.594], [1.325, 0.593, 19.786], [9.55, 4.893, 13.632], [3.724, 5.94, 17.996], [6.946, 4.454, 12.456], [0.035, 0.476, 18.431], [5.778, 7.322, 16.453], [2.026, 4.367, 15.201], [7.386, 5.818, 14.682]]}, "structure_after_r2SCAN": {"cell_angstrom": [10.5, 10.5, 29.0], "elements": "O Si O O Si O O O O O O O Si Si O O Si Si O O Si O O O O O O Si Si O Si Si O Si Si Si O Si O O O Si Si O O O O O Si Si O O Si Si O O O O O O Si O O O O Si O O O O Si O O O O Hf O O Hf O O O O O O O Hf O O O O O O Hf O O O O Hf O O O Hf Hf O O Hf Hf O O O O O O O O Hf O Hf O Hf Hf O Hf O Hf O Hf O Hf Hf O Hf O O Hf O Hf Hf O O Hf O Hf Pr O Ga Pr Ga O Ga Ga O O O Ga O O O O Ga O O O", "tags": "11101010001001110000010010011111101100010101111100010010000101001011001012222211221111222121212211221211112221111112122212222121211121212221121111111111111111111111", "positions_angstrom": [[2.3, 5.019, 10.269], [1.226, 7.451, 11.81], [0.219, 1.257, 10.321], [10.174, 3.996, 5.414], [7.902, 4.64, 13.35], [6.128, 1.006, 5.892], [5.634, 1.326, 10.377], [4.032, 7.667, 8.515], [0.287, 7.834, 7.73], [8.171, 8.088, 8.079], [7.649, 3.243, 14.347], [9.475, 1.37, 5.805], [5.433, 10.312, 6.786], [3.334, 3.894, 9.707], [9.695, 9.188, 10.016], [6.752, 9.539, 10.909], [9.619, 8.668, 8.48], [2.504, 10.096, 7.048], [2.319, 4.42, 5.792], [2.261, 8.677, 6.246], [0.765, 8.012, 6.185], [6.946, 6.988, 10.152], [1.303, 0.606, 6.675], [10.314, 9.224, 5.575], [8.336, 7.931, 12.184], [5.412, 8.695, 6.469], [7.575, 3.194, 5.716], [0.86, 4.699, 10.919], [5.409, 10.411, 11.172], [4.714, 3.954, 10.571], [6.907, 7.999, 11.416], [9.378, 0.33, 10.366], [10.223, 4.099, 9.961], [4.936, 7.294, 7.211], [5.207, 4.178, 12.124], [1.482, 1.958, 11.091], [6.409, 2.52, 8.018], [6.594, 1.3, 9.08], [6.242, 6.45, 7.658], [2.576, 2.458, 9.96], [8.523, 5.543, 8.638], [9.234, 9.163, 12.696], [10.264, 0.127, 6.459], [8.139, 1.093, 9.612], [-0.03, 1.64, 15.128], [2.72, 1.294, 14.836], [5.035, 2.874, 13.119], [5.724, 7.716, 12.406], [9.132, 2.937, 6.122], [0.816, 5.0, 6.046], [6.099, 10.469, 8.269], [2.236, 7.939, 10.633], [6.217, 2.586, 6.393], [9.75, 4.507, 8.512], [0.316, 6.196, 11.293], [9.269, 3.171, 7.727], [0.504, 5.069, 7.644], [4.152, 6.164, 6.335], [0.719, 6.55, 5.482], [4.216, 9.526, 10.528], [3.755, 4.588, 6.565], [4.376, 5.318, 12.826], [2.544, 9.824, 8.64], [3.454, 4.271, 8.129], [0.327, 8.666, 12.433], [7.463, 6.754, 8.651], [2.06, 0.933, 12.174], [9.051, 0.102, 11.949], [3.888, 0.28, 6.645], [4.923, 3.544, 6.067], [3.258, 8.687, 9.568], [9.679, 10.195, 7.922], [0.956, 4.199, 19.314], [2.4, 2.578, 21.095], [10.174, 2.57, 21.29], [3.804, 7.82, 21.586], [2.432, 0.821, 23.046], [7.684, 0.822, 23.047], [0.498, 5.676, 14.401], [5.591, 2.862, 18.403], [10.168, 6.067, 21.294], [7.678, 4.321, 23.061], [3.559, 7.779, 19.491], [1.146, 7.908, 18.954], [3.149, 2.611, 17.282], [8.483, 6.22, 17.352], [9.051, 4.317, 21.586], [2.428, 4.319, 23.056], [-0.007, 0.815, 23.105], [0.506, 2.376, 17.588], [2.391, 6.064, 21.098], [8.511, 4.321, 19.38], [7.641, 6.064, 21.1], [7.438, 2.432, 18.923], [7.65, 2.58, 21.1], [10.174, 9.565, 21.287], [5.996, 5.732, 18.249], [10.03, 4.288, 15.833], [1.141, 2.569, 22.678], [7.68, 7.818, 23.051], [9.086, 9.627, 17.528], [5.239, 7.824, 23.115], [6.802, 5.863, 16.137], [7.744, 9.568, 19.003], [8.385, 2.782, 17.214], [6.478, 0.545, 18.493], [3.804, 4.321, 21.585], [6.392, 2.573, 22.682], [4.92, 9.569, 21.294], [3.59, 0.903, 19.406], [1.064, 9.744, 17.198], [5.51, 4.313, 16.035], [8.892, 7.744, 19.441], [3.513, 4.289, 19.425], [3.972, 9.559, 17.549], [-0.011, 7.818, 23.11], [1.69, 2.668, 15.655], [5.244, 0.821, 23.108], [9.056, 7.816, 21.583], [5.237, 4.321, 23.114], [4.767, 7.649, 17.825], [3.81, 0.823, 21.582], [2.428, 7.818, 23.053], [6.388, 6.07, 22.686], [4.925, 2.574, 21.293], [4.748, 1.083, 17.522], [4.917, 6.072, 21.299], [2.11, 5.994, 19.008], [2.398, 9.568, 21.097], [9.944, 4.288, 17.872], [10.247, 7.801, 17.452], [9.195, 9.438, 14.257], [1.14, 9.565, 22.678], [8.872, 0.917, 19.415], [7.65, 9.568, 21.098], [2.089, 2.504, 19.06], [-0.014, 4.316, 23.112], [9.061, 0.817, 21.58], [6.39, 9.57, 22.68], [0.278, 7.359, 15.576], [1.808, 6.732, 13.188], [1.136, 6.065, 22.682], [5.556, 1.44, 15.832], [2.354, 9.585, 18.912], [0.878, 9.825, 14.712], [5.096, 0.198, 12.713], [4.637, 4.387, 17.827], [4.186, 7.276, 13.827], [5.742, 2.86, 14.75], [6.425, 8.119, 18.794], [9.054, 2.723, 15.408], [3.417, 0.415, 13.287], [1.075, 3.386, 11.891], [0.565, 5.926, 17.694], [2.917, 9.235, 13.882], [7.593, 6.312, 19.116], [1.094, 0.676, 19.354], [9.495, 4.857, 13.276], [3.488, 6.012, 17.507], [6.886, 4.447, 12.12], [-0.182, 0.565, 17.986], [5.556, 7.358, 15.989], [1.944, 4.442, 14.889], [7.373, 5.835, 14.319]]}, "notes_on_the_results": {"known_limit": "Where our DFT code holds a lanthanide's 4f shell in the core, it uses pslibrary's PAW files with an added f projector. That projector was set by agreement with VASP, so a repeat in VASP isn't wholly independent. "}, "run_times": ["melt and quench of 2 cells with the learned potential PET-MAD, 64 runs (164 atoms): 2,189 to 5,315 s each on 4 vCPUs (AMD EPYC, Intel Xeon).", "r²SCAN relaxation in our DFT code, 127 runs (164 atoms): 112 to 1,288 s each on 16 vCPUs (AMD EPYC, Intel Xeon).", "HSE06 single point in our DFT code, 4 runs (164 atoms): 423 to 804 s each on 16 vCPUs (AMD EPYC, Intel Xeon).", "r²SCAN relaxation in our DFT code (164 atoms): 599 s on 16 vCPUs (AMD EPYC)."]}